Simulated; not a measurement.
{"formula": "Zr3Pd4As4", "space_group": "Pm", "property": "orbital make-up of the electronic states", "method": {"name": "r²SCAN, with Löwdin's projections of the states", "program": "our DFT code", "known_error": "In our tests on 61 crystals, our DFT code and VASP agreed within 0.05 eV on a centre and 1 point on a share nine times in ten, but another choice of orbitals often changes a share by 10 to 60% of itself, and typically moves a centre by 0.1 eV, or by 0.3 for an early metal's d and 0.7 for a metal's p."}, "notes": ["Our DFT code projects the states on free atoms' orbitals, made orthogonal by Löwdin's method, and our own script averages over energy, so counts and shares are approximate.", "A shell's centre is the mean energy of the middle 80% of its filled states, over all its element's atoms, and its marks are the means around their 10% and 90% points. Its count includes its share of the bonds, so a formally empty shell has one too.", "Energies are from the Fermi level, and states are counted down to −12 eV, or −17 for Zr 4d, As 4s and As 4p. A shell may have gaps between its marks, so its centre is a mean and needn't be a level. Weight in a distant band can pull a mark far out, and the centre too.", "Densities of states are of both spins, and are converged to about 5%, except beside narrow peaks and in dips. Those at the Fermi level are averaged over about 0.1 eV, so beside a steep edge they take in its tail.", "The rest of the states lies in shells that aren't named, such as most elements' outer s, or in no orbital, as between the atoms. Most metals' empty p shells aren't projected on, so their neighbours' counts and shares take in part of that weight."], "values": {"filled_shells": {"Zr 4d": {"electrons_per_atom": 3.0, "centre_eV": -2.91, "lower_mark_eV": -7.5, "upper_mark_eV": -0.7}, "Pd 4d": {"electrons_per_atom": 9.2, "centre_eV": -3.67, "lower_mark_eV": -5.5, "upper_mark_eV": -1.7}, "As 4s": {"electrons_per_atom": 1.6, "centre_eV": -11.98, "lower_mark_eV": -12.7, "upper_mark_eV": -7.4}, "As 4p": {"electrons_per_atom": 3.7, "centre_eV": -4.03, "lower_mark_eV": -6.2, "upper_mark_eV": -1.1}}, "states_at_the_fermi_level_per_eV_per_atom": 0.11, "mean_states_per_eV_per_atom_in_ranges_from_the_fermi_level": {"−1.5 to 0 eV": 0.48, "−0.3 to 0 eV": 0.13, "0 to 0.3 eV": 0.16, "0 to 1.5 eV": 0.5}, "shares_at_the_fermi_level_percent": {"Zr 4d": 49, "Pd 4d": 23, "As 4p": 22, "As 4s": 1, "the rest": 5}, "states_at_the_fermi_level_per_eV_per_atom_of_its_element": {"Zr 4d": 0.2, "Pd 4d": 0.068, "As 4s": 0.004, "As 4p": 0.067}}, "structure": {"cell": {"a": 6.638, "b": 3.928, "c": 7.696, "beta": 90.27}, "sites": [["Zr", "1a", 0, 0, 0], ["Zr", "1a", 0.4949, 0, 0.1341], ["Zr", "1b", 0.5707, 0.5, 0.5114], ["Pd", "1a", 0.4042, 0, 0.7596], ["Pd", "1a", 0.8901, 0, 0.3832], ["Pd", "1b", 0.184, 0.5, 0.2629], ["Pd", "1b", 0.6744, 0.5, 0.8807], ["As", "1a", 0.2868, 0, 0.4479], ["As", "1a", 0.8089, 0, 0.6967], ["As", "1b", 0.2737, 0.5, 0.9394], ["As", "1b", 0.784, 0.5, 0.1957]], "relaxed_in": "r²SCAN", "starting_structure": "a calculated one from the Open Quantum Materials Database"}, "ground_state": {"method": "r²SCAN", "program": "our DFT code", "energy_above_hull_meV_per_atom": 0, "magnetic_order": "none"}, "notes_on_the_results": {"notes": ["Within 1.5 eV of the Fermi level the density of states, per eV and atom and averaged over about 0.1 eV, is highest (0.81) at −0.80 eV. Within 1.5 eV of the Fermi level it is lowest (0.10) at −0.05 eV."]}, "run_times": {"this_property": ["Our DFT code, r²SCAN single point with density of states (11 atoms, 270 k-points, 1,530-point k-mesh for the density of states): 1.7 min on 16 vCPUs (AMD EPYC)."]}}